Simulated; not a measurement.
{"formula": "CsTbZnS3", "space_group": "Cmcm", "property": "band gap", "method": {"name": "HSE06, without phonons or spin–orbit coupling", "program": "our DFT code", "known_error": "In our tests on six semiconductors with 4f electrons in the core, HSE06's gap was narrower than the measured one, mostly an edge of absorption, by 0.35 eV on average and by up to 0.6."}, "notes": ["Real 4f levels can lie within the gap, and absorb light below it.", "Coordinates of k are in the reciprocal axes of the conventional cell.", "The remaining notes are on the crystal's structure and ground state.", "Tb is calculated as trivalent, with its 4f electrons held in the core, so their moment and levels are left out. Its PAW file is pslibrary's, regenerated with an added f projector that was set by agreement with VASP."], "structure": {"cell": {"a": 3.998, "b": 15.266, "c": 10.55}, "sites": [["Cs", "4c", 0, 0.2612, 0.25], ["Tb", "4a", 0, 0, 0], ["Zn", "4c", 0, 0.5413, 0.25], ["S", "4c", 0, 0.9498, 0.25], ["S", "8f", 0, 0.3836, 0.5611]], "relaxed_in": "r²SCAN+rVV10", "starting_structure": "a calculated one, made by putting other elements into a structure from the Materials Project or the Crystallography Open Database and relaxing it with the learned potential PET-OMat"}, "values": {"band_gap_eV": 3.56, "gap_type": "indirect", "valence_top_at": "Γ", "conduction_bottom_at": "zone-boundary point k = (0, 1, 0)", "least_direct_gap_eV": 3.64, "least_direct_gap_at": "zone-boundary point k = (0, 1, 0)"}, "ground_state": {"method": "r²SCAN+rVV10", "program": "our DFT code", "energy_above_hull_meV_per_atom": 0, "band_gap_eV": 2.95, "magnetic_order_without_4f_moments": "none"}, "run_times": {"this_property": ["Our DFT code, HSE06 single point with band energies (12 atoms, 48 k-points, bands at 2 k-points): 3.1 min on 16 vCPUs (Intel Xeon)."]}}